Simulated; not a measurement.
{"subject": "Diffusion of one Rh adatom on Rh(111) with Ru in a quarter of its top layer", "series": ["Rh adatoms on Rh(111), with a solute in a quarter of its top layer, in which the solute changes"], "substrate": "The cell has Rh₆₀Ru₄ and one adatom, in 10.69 × 10.69 Å at 60°, and is 22.1 Å high. It was cut from the fcc crystal (a = 3.780 Å in PBEsol), with close-packed rows along x, and its lowest 32 atoms are held. The added element's arrangement is a chosen model, p(2×2), and wasn't compared with others, such as mixed, clustered or misfitted ones. The clean slab was relaxed in each semilocal method, also from one random shake, which found nothing lower by over 0.02 eV. No other reconstruction was tried, whatever the real face does.", "method": {"PBEsol": "Plane-wave PAW in the DFT code, with a cutoff of 420 eV (the middle of a smooth one), 3 × 3 k-points centred on Γ, Gaussian smearing of 0.15 eV extrapolated to zero, and a dipole correction. Sites and saddles were run without spin, unless a test of each found a lower magnetic state. Each site and saddle is converged to 0.03 eV/Å on DFT's own forces, and each saddle's DFT curvature along its path is negative or nearly zero, unless a doubt says otherwise. Forces had an SCF tolerance of 1e-6 eV an atom, which is looser than the default. Each energy had the default, and the program's search for lower electronic states. In a magnetic slab that search keeps the order of the slab's moments.", "r²SCAN+rVV10": "Converged in the same way at its own lattice constant (+0.2%), with a cutoff of 450 eV. Its points began at PBEsol's, and it had no search of its own for other sites or paths.", "RPBE": "Converged in the same way at its own lattice constant (+1.9%), with a cutoff of 420 eV. Its points began at PBEsol's, and it had no search of its own for other sites or paths.", "search": "The learned potential PET-MAD-S v1.6.0, corrected to this case's 16 PBEsol points, proposed the structures. From 9 unlike places it found 4 sites and traced 6 paths between sites, and 6 exchanges with one surface atom, of which DFT followed the lowest if it came within about 0.6 eV of the hops. Every energy here is DFT's, but which sites a saddle joins, and the stability of each point in other directions, rest on that corrected potential. An exchange that DFT didn't follow can still end far below the adatom's lowest site.", "left_out": "The energies have no zero-point or thermal part, and no spin–orbit coupling. The cell is neutral, and the surface has no defects but those named."}, "known_errors": ["No measurement on a strained, capped, alloyed or partly covered metal was compared. Against 87 measured barriers on flat faces, mostly of metals, r²SCAN+rVV10's median error is 26% (0.08 eV), more often too high than too low, which misses our mark of 20%. Between cases that share an adatom or a substrate and differ by over 0.1 eV, it has the right order in 169 of 186 pairs, with a mean error of 47% of the mean difference. The measurements have errors too, and those of different laboratories sometimes differ severalfold. On the 67 that all three have, the median errors are 25% in r²SCAN+rVV10, 26% in PBEsol and 19% in RPBE.", "Against 26 measured adsorption energies of metal atoms, nearly all on metals, r²SCAN+rVV10's median error is 26% (0.53 eV; always guessing the measured median gives 15%), and it binds too strongly in 21. That misses our mark of 10%.", "A harder search from other starts, begun on another potential, was made for 24 random cases of this sort. It changed none of 31 barriers by over 0.03 eV, and 2 more had a value in only one of the searches. Rearranged structures are only met by chance, and it met one over 0.1 eV below the usual search's lowest in 1 of those cases. In one its lowest site was 1.6 eV (20%) higher.", "In 15 random cases on flat metals, two more layers with a finer k-mesh and more vacuum changed barriers by a mean of 0.01 eV (2% of their mean size) and at most 0.03 eV, and adsorption energies by a mean of 0.04 eV (1% or less of their mean size) and at most 0.14 eV. In 1 case the larger cell gave no barrier. In one more the two cells' lowest sites were unlike structures, 2.8 eV apart.", "In 11 random cases on flat metals, a wider cell changed barriers by a mean of 0.01 eV (3% of their mean size) and at most 0.07 eV, and adsorption energies by a mean of 0.04 eV (1% of their mean size) and at most 0.11 eV. In one more the two cells' lowest sites were unlike structures, 1.1 eV apart."], "meanings": "An adsorption energy is from the clean slab and the free atom, and is negative where the atom binds. A barrier for hopping is the highest saddle on the lowest route that was found from the adatom's lowest site to a copy of it, less that site's energy. A structure counts as rearranged, and not as a site, if an atom of the slab has left its place, or if the adatom lies over 2 Å below where it would touch the slab from above (by covalent radii).", "doubts": ["Some of these results are doubtful; see the notes after them."], "energies_eV": {"barrier for hopping, in the easiest direction": {"PBEsol": 0.48, "r²SCAN+rVV10": 0.463, "RPBE": 0.447}, "adsorption energy": {"PBEsol": -5.271, "r²SCAN+rVV10": -4.484, "RPBE": -3.957}}, "agreement_between_methods": ["The barrier for hopping spans 0.033 eV among these 3 methods, or 7% of their mean size.", "The adsorption energy spans 1.314 eV among these 3 methods, or 29% of their mean size.", "They agree on the sign of each energy that more than one of them gives."], "rates_per_second": {"about": "At 25, 100, 250 and 400 °C, for crossing one copy of that saddle from the site that its barrier counts from, by transition-state theory with no tunnelling or recrossing. Every method takes PBEsol's prefactors, which treat the adatom alone, on a held slab, as a quantum harmonic oscillator. The prefactors haven't been checked against measurements, and an error of 0.1 eV in a barrier changes a rate 49-fold at 25 °C and 5.6-fold at 400 °C.", "hopping, in the easiest direction": {"prefactor": "2.5e12, 2.5e12, 2.5e12, 2.5e12 (from vibrations of 2.6, 3.1 and 5.9 THz at the site, and 3.3 and 5.9 THz across the saddle)", "PBEsol": "1.9e4, 8.1e5, 5.8e7, 6.2e8", "r²SCAN+rVV10": "3.7e4, 1.4e6, 8.5e7, 8.4e8", "RPBE": "6.8e4, 2.3e6, 1.2e8, 1.1e9", "fastest_over_slowest": "3.6, 2.8, 2.1, 1.8"}}, "routes_in_PBEsol": {"barrier for hopping, in the easiest direction": "Routes of this height span the whole plane. On the corrected potential one of them has 4 moves, of 1.3, 1.8, 1.8 and 1.3 Å, and advances by (2.7, -4.6) Å."}, "sites_and_saddles_in_PBEsol": {"lowest site": {"place": "0.2 Å from an hcp hollow (above an atom of the second layer)", "nearest_neighbours_A": "1 Ru at 2.33, 2 Rh at 2.49", "height_over_the_clean_slab's_outermost_atom_A": 1.79, "most_displaced_atom_of_the_slab": "Ru, by 0.15 Å", "adatom's_Bader_charge_e": -0.03, "adatom's_Hirshfeld_moment_muB": 0.0, "change_in_the_work_function_eV": -0.42, "atoms_around_the_adatom_A": "Rh 0.00 0.00 0.00; Ru -1.28 0.74 -1.79; Rh 1.61 0.71 -1.76; Rh 0.19 -1.75 -1.76; Rh 0.19 2.99 -1.78; Rh -2.50 -1.66 -1.78; Rh 2.87 -1.66 -1.79; Rh 0.17 -0.10 -3.92"}, "saddle of the hop": {"energy_over_the_lowest_site_eV": 0.48, "place": "a bridge", "nearest_neighbours_A": "2 Rh at 2.40, 1 Rh at 2.87", "height_over_the_clean_slab's_outermost_atom_A": 1.92, "most_displaced_atom_of_the_slab": "Rh, by 0.09 Å", "adatom's_Bader_charge_e": 0.0, "adatom's_Hirshfeld_moment_muB": 0.0, "change_in_the_work_function_eV": -0.44, "adatom's_rough_share_of_the_motion_along_the_path": 0.97, "atoms_around_the_adatom_A": "Rh 0.00 0.00 0.00; Rh -0.63 -1.28 -1.93; Rh 0.79 1.18 -1.93; Rh -1.89 1.09 -1.86; Ru 2.03 -1.17 -1.92; Ru -3.29 -1.20 -1.97; Ru -0.60 3.45 -1.97; Rh 3.43 1.12 -1.92; Rh 0.74 -3.54 -1.92; Rh -0.60 0.35 -4.09"}}, "clean_surface": {"work_function_eV": {"PBEsol": 5.29, "r²SCAN+rVV10": 5.24, "RPBE": 4.96}, "top_layer's_d_band_centre_from_the_Fermi_level_eV": {"PBEsol": {"Rh": -1.92, "Ru": -1.51}}, "largest_Hirshfeld_moment_of_an_atom_muB": {"PBEsol": 0.0, "r²SCAN+rVV10": 0.44, "RPBE": 0.0}}, "free_atom": {"moment_muB": {"PBEsol": 3.0, "r²SCAN+rVV10": 3.0, "RPBE": 3.0}}, "notes_on_the_results": {"doubts": ["For the saddle of the hop and clean slab, the program warned in r²SCAN+rVV10 that a lower magnetic order may exist.", "For the lowest site, the program warned in r²SCAN+rVV10 that it couldn't confirm the electronic state as the lowest.", "The clean slab is magnetic in r²SCAN+rVV10 (up to 0.44 μB on an atom), but not in PBEsol and RPBE. That magnetism may be an error of the functional, which its values then carry."]}, "run_times": ["r²SCAN+rVV10 relaxation of a bulk metal in the DFT code (1 atoms): 9 s on 8 vCPUs (AMD EPYC).", "r²SCAN+rVV10 relaxation of a clean slab (64 atoms): 7,076 s on 16 vCPUs (Intel Xeon).", "PBEsol relaxation of a bulk metal in the DFT code (1 atoms): 8 s on 8 vCPUs (AMD EPYC).", "PBEsol relaxation of a clean slab, 2 runs (64 atoms): 50 to 341 s each on 16 vCPUs (Intel Xeon).", "search for sites and paths on the learned potential PET-MAD-S v1.6.0 (65 atoms): 374 s on 8 vCPUs (AMD EPYC).", "PBEsol single points that steer the search in the DFT code, 5 runs (65 atoms): 27 to 227 s each on 16 vCPUs (AMD EPYC, Intel Xeon).", "search for sites and paths on the learned potential PET-MAD-S v1.6.0, corrected to the DFT points so far, 3 runs (65 atoms): 113 to 435 s each on 8 vCPUs (AMD EPYC).", "PBEsol points that settle a minimum, and its search for lower states, in the DFT code (65 atoms): 269 s on 16 vCPUs (AMD EPYC).", "PBEsol points that settle a saddle, and its search for lower states, in the DFT code, 2 runs (65 atoms): 566 to 660 s each on 16 vCPUs (Intel Xeon).", "PBEsol single point of a clean slab, with the search for lower states, in the DFT code (64 atoms): 334 s on 16 vCPUs (AMD EPYC).", "PBEsol states of a free atom in the DFT code (1 atoms): 15 s on 8 vCPUs (AMD EPYC).", "PBEsol single points for the adatom's vibrations in the DFT code, 2 runs (65 atoms): 142 to 170 s each on 16 vCPUs (Intel Xeon).", "r²SCAN+rVV10 single point of a clean slab, with the search for lower states, in the DFT code (64 atoms): 494 s on 16 vCPUs (AMD EPYC).", "r²SCAN+rVV10 states of a free atom in the DFT code (1 atoms): 35 s on 8 vCPUs (AMD EPYC).", "r²SCAN+rVV10 points that settle a minimum, and its search for lower states, in the DFT code (65 atoms): 9,196 s on 16 vCPUs (Intel Xeon).", "r²SCAN+rVV10 points that settle a saddle, and its search for lower states, in the DFT code (65 atoms): 3,260 s on 16 vCPUs (Intel Xeon).", "RPBE relaxation of a bulk metal in the DFT code (1 atoms): 8 s on 8 vCPUs (AMD EPYC).", "RPBE relaxation of a clean slab, 2 runs (64 atoms): 73 to 285 s each on 16 vCPUs (AMD EPYC, Intel Xeon).", "RPBE single point of a clean slab, with the search for lower states, in the DFT code (64 atoms): 317 s on 16 vCPUs (Intel Xeon).", "RPBE states of a free atom in the DFT code (1 atoms): 13 s on 8 vCPUs (AMD EPYC).", "RPBE points that settle a minimum, and its search for lower states, in the DFT code (65 atoms): 284 s on 16 vCPUs (AMD EPYC).", "RPBE points that settle a saddle, and its search for lower states, in the DFT code (65 atoms): 452 s on 16 vCPUs (AMD EPYC)."]}